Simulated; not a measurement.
{"material": "amorphous Fe₈₁B₁₄Co₅", "nominal_atomic_percent": {"B": 14.0, "Co": 5.0, "Fe": 81.0}, "how_its_cells_were_made": "The learned potential PET-OMat-S 1.0 cooled 4 melts of about 100 atoms (starting temperature 2500 to 2900 K) at 68 to 81 K/ps, with its pressure corrected to DFT's, to 45% of their starting temperature, and then to 300 K in a few ps. VASP, in r²SCAN at one k-point, with collinear spin from a ferromagnetic start, then relaxed each glass's atoms and volume at 0 K. So fast a quench leaves more disorder than a real glass has, and the composition may really crystallise or unmix.", "cell": "Number 2 of 4. One cell's values scatter about the glass's.", "atoms_in_the_cell": {"B": 13, "Co": 5, "Fe": 79}, "structure": {"method": "A learned potential's quench, relaxed in r²SCAN by VASP.", "cubic_cell_side_angstrom": 10.255, "positions_angstrom": {"B": [[7.13, 7.05, 2.96], [2.49, 9.71, 9.95], [2.74, 1.21, 4.49], [7.72, 6.89, 8.46], [0.31, 4.75, 1.8], [5.7, 3.69, 2.86], [8.53, 7.73, 2.02], [2.79, 2.84, 1.34], [2.92, 8.51, 3.57], [8.27, 0.66, 2.15], [9.6, 9.14, 4.44], [8.95, 2.83, 0.34], [0.84, 2.39, 7.23]], "Co": [[1.84, 0.87, 6.44], [5.13, 4.54, 9.4], [10.13, 3.95, 6.37], [3.19, 3.06, 9.53], [10.03, 0.95, 0.88]], "Fe": [[5.77, 10.01, 9.69], [8.89, 7.18, 4.11], [5.66, 9.61, 7.24], [5.05, 7.83, 2.92], [4.16, 5.0, 6.31], [1.15, 7.5, 4.17], [1.41, 9.98, 4.17], [9.65, 0.1, 8.31], [0.73, 6.5, 9.02], [0.42, 9.02, 6.1], [1.94, 9.2, 1.83], [4.45, 1.09, 5.86], [4.23, 2.25, 2.87], [3.18, 9.18, 5.93], [8.9, 5.28, 8.03], [7.67, 1.29, 0.18], [0.89, 2.96, 0.6], [3.77, 8.46, 8.59], [9.51, 7.89, 7.79], [1.64, 9.23, 8.11], [1.5, 1.35, 9.0], [9.44, 1.43, 6.35], [2.04, 5.08, 0.46], [7.6, 9.2, 3.43], [4.18, 8.92, 0.86], [1.96, 4.06, 2.85], [3.43, 0.94, 0.85], [9.59, 4.72, 10.24], [5.28, 2.82, 7.54], [7.69, 9.02, 8.72], [1.62, 1.48, 2.56], [7.73, 3.24, 6.87], [6.32, 5.3, 7.44], [6.95, 1.98, 3.17], [3.35, 5.71, 8.52], [1.12, 4.19, 8.43], [5.92, 3.51, 5.11], [7.07, 5.66, 10.06], [5.81, 7.46, 8.92], [0.46, 6.89, 1.64], [5.97, 0.12, 1.91], [6.62, 7.84, 1.01], [7.07, 3.62, 1.25], [1.97, 5.1, 5.18], [4.24, 4.22, 1.37], [3.59, 7.01, 4.77], [0.34, 8.99, 10.11], [6.05, 6.37, 4.8], [2.89, 6.65, 2.39], [7.26, 1.14, 8.01], [4.43, 6.53, 0.44], [9.32, 0.88, 3.89], [9.51, 2.54, 8.66], [5.67, 9.03, 4.95], [2.83, 3.01, 7.24], [0.96, 2.56, 4.72], [2.33, 7.58, 0.01], [7.23, 7.51, 6.59], [4.28, 4.96, 3.74], [6.91, 1.2, 5.5], [10.1, 5.05, 3.88], [5.89, 5.69, 2.04], [8.28, 9.42, 0.75], [3.79, 0.69, 8.39], [5.37, 2.13, 10.19], [7.4, 4.66, 3.54], [8.63, 3.03, 4.69], [9.92, 9.2, 2.46], [8.27, 9.56, 6.1], [8.57, 5.69, 1.88], [3.37, 3.04, 5.0], [7.33, 3.45, 9.15], [8.89, 7.2, 10.13], [9.4, 3.01, 2.39], [8.13, 5.31, 5.67], [0.04, 6.32, 6.17], [3.95, 10.2, 3.35], [4.77, 7.3, 6.77], [2.16, 7.06, 6.89]]}}, "density": {"method": "The volume that VASP's r²SCAN gave after the learned potential's quench.", "known_error": "Against 31 measured amorphous metals it was 3% high on average, and its root-mean-square error in a change was 9%.", "g_per_cm3": 7.46}}